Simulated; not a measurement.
{"formula": "AgNb(AsO4)2", "space_group": "P-3m1", "property": "Bader charges", "method": {"name": "r²SCAN, with Bader's analysis of the density", "program": "our DFT code", "known_error": "In our tests on over 100 crystals, our DFT code's and VASP's mean charges of an element differed by 0.01 e in the median, and by about 0.3 e at most, in perchlorates, where our DFT code's match a calculation with all the electrons."}, "notes": ["Sites are numbered by element in the order of the structure's list, and are given only where an element's atoms differ by 0.05 e or more.", "A Bader charge is not an oxidation state: in a salt it's usually smaller, and in an alloy it also counts how the atoms share the space.", "Our own script averages the atoms' charges, and gives any maximum of the density on a bond between two like atoms of a non-metal or metalloid to those atoms.", "The remaining notes are on the crystal's structure and ground state.", "r²SCAN puts Cu's and Ag's filled d levels too high, so such a compound's gap is typically 0.8 to 1.5 eV too narrow, and can close."], "values": {"mean_charges_e": {"Ag": 0.76, "Nb": 3.0, "As": 2.9, "O": -1.19}, "charges_of_unlike_sites_e": {"O1": -1.14, "O2": -1.21}, "mean_basin_volumes_Å3": {"Ag": 18.5, "Nb": 8.8, "As": 7.5, "O": 15.3}}, "structure": {"cell": {"a": 5.413, "c": 6.581}, "sites": [["Ag", "1a", 0, 0, 0], ["Nb", "1b", 0, 0, 0.5], ["As", "2d", "1/3", "2/3", 0.2162], ["O", "2d", "1/3", "2/3", 0.9692], ["O", "6i", 0.1675, 0.8325, 0.3223]], "relaxed_in": "r²SCAN", "starting_structure": "a calculated one from the Alexandria database"}, "ground_state": {"method": "r²SCAN", "program": "our DFT code", "energy_above_hull_meV_per_atom": 74, "magnetic_order": "none"}, "run_times": {"this_property": ["Our DFT code, r²SCAN single point with Bader charges (12 atoms, 288 k-points): 16 s on 4 vCPUs (AMD EPYC)."]}}